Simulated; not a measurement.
{"formula": "Mn3PdN", "space_group": "Pm-3m", "property": "magnetic ground state among collinear orders", "method": {"name": "r²SCAN", "program": "dft", "known_error": "On metals of V to Ni other than oxides and halides in our tests, it told rightly whether a magnet has a net moment or is an antiferromagnet in 82 of 96, made strong magnets' net moments 14% too large on average, and gave moments to 13 of 22 that have no magnetic order."}, "notes": ["The moments are spins alone, and a site's is that within a sphere whose radius is about 0.4 of its atom's shortest bond.", "r²SCAN can give a metal moments that are too large, or that the real one lacks, and can choose the wrong order.", "r²SCAN's large moments on Mn made several metals' volumes over 5% too large in our tests."], "caution": "Some of these results are doubtful; see the notes after them.", "structure": {"cell": {"a": 3.979}, "sites": [["Mn", "3c", 0, 0.5, 0.5], ["Pd", "1a", 0, 0, 0], ["N", "1b", 0.5, 0.5, 0.5]], "relaxed_in": "r²SCAN", "starting_structure": "a measured one from the Crystallography Open Database"}, "values": {"magnetic_order": "antiferromagnetic", "kind_of_order_is_decided_in_this_method": true, "net_moment_μB_per_formula_unit": 0.0, "site_moments_μB": {"Mn": [3.32, -3.32, 3.14, -3.14], "Pd": [0.13, -0.13]}, "list_of_orders": [{"order": "the ground state's order (spins opposed in 2/3 of the Mn–Mn pairs at 2.82 Å and 1/3 of the bridged Mn–Mn pairs at 3.99 Å)", "energy_meV_per_magnetic_atom": -94}, {"order": "spins opposed in 2/3 of the Mn–Mn pairs at 2.82 Å and none of the bridged Mn–Mn pairs at 3.99 Å", "energy_meV_per_magnetic_atom": -83}, {"order": "spins opposed in 1/3 of the Mn–Mn pairs at 2.82 Å and 1/3 of the bridged Mn–Mn pairs at 3.99 Å", "energy_meV_per_magnetic_atom": -65}, {"order": "parallel spins", "energy_meV_per_magnetic_atom": 0}, {"order": "spins opposed in half of the Mn–Mn pairs at 2.82 Å and all of the bridged Mn–Mn pairs at 3.99 Å", "energy_meV_per_magnetic_atom": 91}]}, "measured": ["The measured magnetic order is antiferromagnetic (Tan et al., Journal of Solid State Chemistry, 2021).", "A real order can be non-collinear, or repeat over a longer distance than any of the few arrangements that are calculated."], "ground_state": {"method": "r²SCAN", "program": "dft", "energy_above_hull_meV_per_atom": 0}, "notes_on_the_results": {"notes": ["By their coarse meshes of k-points, the list's energies can be several meV off.", "Spins are opposed in 2/3 of the Mn–Mn pairs at 2.81 Å and in 1/3 at 3.98 Å. The pairs that N bridges at over 140° are Mn–N–Mn at 3.98 Å (180°), 1/3 opposed.", "This is the lowest state found from six collinear starts. The list's distances and energies, per Mn, are from rougher runs with fewer k-points, on the structure relaxed from parallel spins. With the two compared states relaxed and with the full k-points, this state lies 104 meV per Mn below parallel spins.", "In its magnetic order, a distortion strains the crystal by up to 1.2% and shifts atoms by up to 0.05 Å, which is averaged out in the structure that is given. Before that averaging, 2/3 of Mn has 2 N at 2.00 Å and 1/3 has 2 N at 1.97 Å."]}}